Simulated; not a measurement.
{"formula": "MnS2", "space_group": "Pa-3", "property": "the elastic constants, and the bulk, shear and Young's moduli", "method": {"name": "small strains, starting from the crystal as relaxed in rev-vdW-DF2", "program": "VASP 6.6.1", "run_in": "rev-vdW-DF2", "as_run": ["VASP strained the relaxed crystal, in rev-vdW-DF2."], "in_general": "The cell is strained slightly along each independent direction, its atoms are relaxed, and the elastic constants are read from the stresses, in the ground state's own method and magnetic order. The moduli are Hill's means for a dense polycrystal at 0 K. They say how a perfect crystal gives at first, and nothing of when it yields or breaks. Our DFT code, VASP or ABINIT gives the forces and stresses, and our own scripts fit the constants to them. Outside our DFT code they also relax the atoms, and they correct VASP's stress for its cutoff.", "caveats": ["The ground state's runs didn't search the filling of the open d or f shell, so a state of lower energy, perhaps with a gap, may have been missed."]}, "notes": ["VASP strained the relaxed crystal, in rev-vdW-DF2."], "values": {"bulk_modulus_in_GPa": 146, "shear_modulus_in_GPa": 105, "Young's_modulus_in_GPa": 254}, "structure": {"cell": {"a": 5.502}, "sites": [["Mn", "4a", 0, 0, 0], ["S", "8c", 0.3801, 0.3801, 0.3801]], "relaxed_in": "rev-vdW-DF2", "starting_structure": "a measured one from the Crystallography Open Database"}, "notes_on_the_results": {"notes": ["Elastic constants in GPa (atoms relaxed under strains of about 2%): C₁₁ = 357, C₁₂ = 41.0, C₄₄ = 79.3.", "A polycrystal, by Hill's mean: bulk modulus 146 GPa, shear modulus 105 GPa, Young's modulus 254 GPa, Poisson's ratio 0.21."]}, "run_times": {"this_calculation": ["The learned potential PET-OMat, finite-difference Hessian to precondition DFT's relaxation, 3 runs (12 atoms): 9 to 10 s each on 4 vCPUs (Intel Xeon), summing to 28 s.", "VASP, rev-vdW-DF2 relaxation in a fixed cell for the elastic constants, 3 runs (12 atoms, 11×11×11 k-mesh, spin-polarised): from 8.4 min (2 steps) to 76 min (3 steps) on 16 vCPUs (AMD EPYC), summing to 2.6 h.", "Together these used 41 vCPU-hours."]}}